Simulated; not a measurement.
{"material": "amorphous As₄₃Te₃₂Se₂₅", "family": "infrared chalcogenide glasses", "design": {"base": "As", "second": "Se", "second_percent": 25, "third": "Te", "third_percent": 32, "fourth": null, "fourth_percent": 0}, "nominal_atomic_percent": {"As": 43.0, "Se": 25.0, "Te": 32.0}, "method": "One cell of this glass, which learned potentials quenched from the melt and DFT then relaxed. One cell's values scatter about the glass's. The melts were cooled under a load, which was chosen to bring six trial glasses near their measured densities. So fast a quench leaves more disorder than a real glass has, and the composition may really crystallise or unmix. VASP then calculated the cells in r²SCAN+rVV10 at one k-point, without spin. A cell counts as relaxed if no force is over 0.15 eV/Å. A learned potential proposes how the ions follow a strain or a field, and directions in which it slides are pinned. That can leave one cell's modulus a fifth too high. The moduli are Voigt's averages, an upper bound. Neighbours are counted within 0.4 Å of the sum of their covalent radii but not across four-membered rings, and their means are over the atoms. The mean bond length averages each kind of bond's median. The formation energy is from the elements' crystals and molecules, whose runs had their own cutoff and k-meshes, with no correction. The electrons' responses are plain r²SCAN's. The spectrum is of independent electrons on a finer mesh, with the empty bands raised by HSE06's shift. Tauc's line is fitted where α is 100,000 to 400,000 per cm. The index is at 1550 nm, from that spectrum alone. The index leaves out the defects' absorption, below the Tauc gap or under 0.25 eV in r²SCAN. A nearly gapless cell's index can be a fifth from the others'.", "check_against_measurements": {"summary": "Against measurements on chalcogenide films and glasses, this method's mean error, and its root-mean-square error in a change, were: density 3% low and 4% (32 cases, and 1 with no value); Young's modulus 14% low and 20% (32 cases); index 7% high and 11% (18 cases); dielectric constant κ 4% high and 24% (8 cases, and 2 with no value); Tauc gap 22% low and 29% (27 cases). Over amorphous materials of all sorts, they were 1% high and 2% for 50 bond lengths, and 1% high and 13% for 53 coordination numbers. Between like materials the Tauc gap did no better than predicting no change. There were too few cases to judge dielectric constant κ. No formation energy or thermal conductivity was compared.", "properties": {"density": {"bar": "met", "least_change_taken_as_resolved": "10%"}, "Young's modulus": {"bar": "missed, with an error in a change of 20%, against a bar of 13% and 44% for predicting no change", "least_change_taken_as_resolved": "22%"}, "refractive index": {"bar": "missed, with an error in a change of 11%, against a bar of 3.5% and 22% for predicting no change", "least_change_taken_as_resolved": "13%"}, "mean bond length": {"bar": "missed, with an error in a change of 2.7% among films, against a bar of 2% and 22% for predicting no change", "least_change_taken_as_resolved": "4%"}, "mean coordination number": {"bar": "missed, with an error in a change of 13% (15% among films), against a bar of 10% and 69% for predicting no change", "least_change_taken_as_resolved": "17%"}}, "failed": {"Tauc gap, between like materials": "an error in a change of 29%, against a bar of 9% and 24% for predicting no change"}}, "atoms_in_the_cell": {"As": 42, "Se": 25, "Te": 32}, "density_g_per_cm3": 5.018, "youngs_modulus_gpa": 19.26, "mean_coordination": 2.465, "mean_bond_length_angstrom": 2.561, "formation_energy_ev_per_atom": 0.061, "bulk_modulus_gpa": 15.409, "shear_modulus_gpa": 7.455, "failures": [], "structure_from_the_learned_potential": {"cubic_cell_side_angstrom": 14.495, "positions_angstrom": {"As": [[2.347, 12.98, 13.357], [6.521, 9.046, 9.563], [0.82, 0.498, 13.268], [5.729, 2.101, 1.168], [5.326, 9.708, 6.395], [10.942, 2.189, 0.721], [11.755, 4.725, 12.451], [7.76, 0.768, 4.142], [1.723, 4.505, 5.936], [10.157, 13.2, 12.635], [2.429, 8.631, 14.128], [10.16, 1.153, 8.089], [8.064, 1.534, 1.796], [2.638, 2.105, 13.905], [13.625, 12.694, 6.158], [13.324, 2.747, 0.42], [8.353, 3.738, 9.974], [4.175, 3.081, 10.838], [0.269, 10.616, 6.941], [0.16, 7.351, 4.156], [3.549, 10.836, 1.875], [13.092, 8.569, 9.758], [4.494, 12.021, 8.994], [7.684, 5.106, 1.683], [6.5, 2.951, 6.987], [14.102, 5.273, 2.931], [2.643, 11.085, 10.338], [2.22, 12.886, 1.323], [10.423, 5.97, 4.714], [13.71, 4.641, 9.058], [0.23, 10.633, 2.971], [11.613, 5.366, 2.625], [0.449, 11.396, 9.304], [14.405, 3.495, 4.558], [13.126, 6.24, 13.933], [0.39, 6.77, 12.181], [12.529, 14.36, 10.468], [1.47, 2.081, 3.046], [10.406, 8.185, 1.034], [10.241, 9.232, 7.079], [4.998, 6.398, 11.43], [10.388, 13.317, 0.609]], "Se": [[11.868, 8.275, 13.518], [10.875, 13.503, 8.924], [8.034, 13.879, 0.704], [13.201, 2.826, 12.517], [0.595, 9.127, 12.658], [13.957, 0.441, 0.767], [7.918, 4.764, 7.807], [11.066, 3.044, 2.995], [12.436, 12.562, 12.054], [9.987, 3.976, 13.95], [10.487, 2.571, 10.022], [0.134, 11.597, 0.8], [10.23, 7.013, 7.998], [4.098, 5.127, 9.551], [8.37, 2.673, 5.47], [14.024, 8.498, 2.116], [2.376, 6.283, 13.471], [6.065, 9.506, 4.146], [5.382, 10.851, 0.332], [2.019, 3.42, 11.983], [6.99, 8.249, 7.323], [1.955, 3.606, 1.217], [12.089, 10.224, 8.324], [7.22, 7.031, 10.66], [12.272, 1.653, 6.969]], "Te": [[3.745, 14.459, 8.419], [0.403, 13.998, 9.287], [5.594, 4.11, 2.886], [2.762, 7.08, 3.734], [8.634, 11.82, 4.902], [1.28, 13.694, 5.048], [3.121, 8.1, 6.454], [12.052, 4.164, 7.054], [4.491, 14.34, 12.638], [5.424, 11.994, 3.312], [11.387, 8.443, 4.746], [10.794, 7.459, 10.43], [5.368, 14.416, 6.138], [5.768, 4.182, 12.672], [4.516, 9.548, 12.754], [14.123, 6.968, 7.912], [6.344, 7.01, 0.449], [6.037, 12.54, 11.102], [12.477, 11.563, 4.061], [7.478, 12.754, 7.221], [2.535, 11.255, 5.778], [9.559, 10.787, 1.359], [8.711, 7.532, 13.627], [8.317, 6.95, 3.438], [9.03, 10.807, 12.769], [3.257, 2.596, 4.933], [2.994, 8.618, 9.602], [8.638, 10.687, 9.857], [4.326, 0.338, 2.476], [6.866, 1.674, 9.29], [10.111, 14.1, 4.321], [1.229, 3.18, 8.193]]}}, "structure_relaxed_by_dft": {"cubic_cell_side_angstrom": 14.495, "positions_angstrom": {"As": [[2.186, 13.009, 13.325], [6.477, 9.106, 9.304], [0.746, 0.575, 13.238], [5.619, 2.097, 1.119], [5.372, 9.652, 6.076], [10.817, 2.287, 0.786], [11.673, 4.826, 12.512], [7.669, 0.731, 4.054], [1.595, 4.366, 5.854], [10.226, 13.243, 12.581], [2.304, 8.623, 14.266], [10.136, 1.103, 8.144], [7.986, 1.619, 1.741], [2.615, 2.152, 13.863], [13.68, 12.625, 6.431], [13.2, 2.856, 0.393], [8.417, 3.776, 9.97], [4.127, 3.097, 10.766], [0.463, 10.571, 7.034], [0.252, 7.23, 4.125], [3.572, 10.964, 1.811], [13.161, 8.371, 9.871], [4.708, 12.014, 8.979], [7.785, 4.935, 1.932], [6.461, 2.95, 7.029], [14.048, 5.218, 2.858], [2.923, 10.978, 10.378], [2.136, 12.974, 1.327], [10.482, 6.02, 4.854], [13.798, 4.532, 9.071], [0.269, 10.572, 3.005], [11.56, 5.452, 2.684], [0.657, 11.239, 9.452], [14.295, 3.355, 4.456], [13.072, 6.298, 14.008], [0.357, 6.719, 12.197], [12.633, 14.324, 10.467], [1.391, 1.976, 2.911], [10.357, 8.236, 0.943], [10.391, 9.322, 7.145], [4.901, 6.457, 11.243], [10.344, 13.465, 0.538]], "Se": [[11.93, 8.396, 13.574], [10.933, 13.469, 8.968], [7.989, 14.014, 0.546], [13.079, 2.892, 12.494], [0.631, 9.09, 12.55], [13.882, 0.551, 0.762], [7.97, 4.723, 7.773], [11.068, 3.119, 3.071], [12.506, 12.555, 12.083], [9.888, 4.078, 13.992], [10.508, 2.535, 10.055], [0.113, 11.523, 0.835], [10.201, 7.061, 7.984], [4.039, 5.114, 9.423], [8.279, 2.593, 5.463], [13.919, 8.478, 2.207], [2.301, 6.276, 13.567], [5.999, 9.44, 3.81], [5.361, 10.91, 0.214], [1.978, 3.475, 11.949], [7.085, 8.302, 7.066], [1.799, 3.605, 1.193], [12.271, 10.156, 8.486], [7.128, 7.152, 10.549], [12.211, 1.588, 6.933]], "Te": [[3.932, 14.487, 8.605], [0.535, 13.839, 9.426], [5.428, 4.123, 2.839], [2.819, 7.12, 3.522], [8.637, 11.811, 5.109], [1.263, 13.792, 5.312], [3.146, 8.095, 6.253], [12.167, 4.109, 7.043], [4.335, 14.31, 12.517], [5.482, 12.05, 3.273], [11.428, 8.532, 4.814], [10.741, 7.473, 10.412], [5.357, 14.45, 6.169], [5.694, 4.247, 12.586], [4.577, 9.138, 12.996], [14.1, 6.864, 7.9], [6.392, 6.718, 0.499], [6.126, 12.443, 11.196], [12.623, 11.654, 4.197], [7.592, 13.041, 7.318], [2.673, 11.426, 5.849], [9.739, 10.824, 1.403], [8.579, 7.694, 13.602], [8.257, 6.82, 3.684], [9.033, 10.889, 12.876], [3.247, 2.521, 4.815], [3.154, 8.568, 9.381], [8.499, 10.812, 9.939], [4.298, 0.313, 2.5], [6.872, 1.725, 9.388], [9.999, 14.022, 4.161], [1.26, 3.05, 8.096]]}}, "run_times": ["melt and quench on a learned NEP in LAMMPS, and an anneal on PET-MAD-S 1.6, 6 runs (97 to 101 atoms): 673 to 847 s each on 4 vCPUs (Intel Xeon).", "r²SCAN+rVV10 relaxation in VASP, 6 runs (97 to 101 atoms): 513 to 1,456 s each on 16 vCPUs (AMD EPYC, Intel Xeon).", "r²SCAN response to a field in VASP, with no result: 62 s on 16 vCPUs (Intel Xeon).", "r²SCAN+rVV10 elastic constants in VASP, 6 runs (97 to 101 atoms): 599 to 1,337 s each on 16 vCPUs (AMD EPYC, Intel Xeon).", "HSE06 levels in VASP, 4 runs (97 to 101 atoms): 156 to 240 s each on 16 vCPUs (AMD EPYC, Intel Xeon).", "r²SCAN optical spectrum in VASP, 4 runs (97 to 101 atoms): 420 to 562 s each on 16 vCPUs (AMD EPYC, Intel Xeon).", "r²SCAN response to a field in VASP, 3 runs (99 to 101 atoms): 3,053 to 7,037 s each on 16 vCPUs (AMD EPYC, Intel Xeon).", "r²SCAN+rVV10 force constants in VASP, 3 runs (99 to 101 atoms): 534 to 616 s each on 16 vCPUs (AMD EPYC, Intel Xeon)."]}